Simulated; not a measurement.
{"formula": "Fe3Pt", "space_group": "Pmmm", "property": "magnetocrystalline anisotropy and orbital moments", "method": {"name": "r²SCAN with spin–orbit coupling, in the projected form, by second variation, summed by tetrahedra", "program": "dft", "known_error": "On 20 ferromagnetic metals in our tests, given their measured structures and orders, it had the measured easy direction for 16 and the anisotropy constant within a factor of two for 10, but another order can reverse its sign. r²SCAN has no unique form for spins that can tilt. On 60 random magnets with small cells, in the DFT code but with smearing, older PAW data and coarser k-meshes, the spin–orbit part in its multicollinear form, which we trust less, differed from the projected form's by a median of 21%, and had the other sign for 6. In the projected form, second variation came within 10% of self-consistent runs for 56 of the 58 of those that had both."}, "notes": ["The anisotropy field is 2K/M, the magnetic hardness is √(K/μ₀M²), and the bound on the energy product is for a coercivity as large as that field.", "With so heavy an element, second variation can be a third off a self-consistent result.", "The anisotropy is for 0 K, and includes the dipolar energy. We haven't tested the orbital moments against measurements.", "An element's sites are numbered as they come in the structure.", "The remaining notes are on the crystal's structure and ground state.", "r²SCAN puts the magnetic metals Cr, Fe and Co too low in energy beside many of their compounds, so one that has been made can seem unstable, most of all where that element is among its competing phases.", "r²SCAN can give a metal moments that are too large, or that the real one lacks, and can choose the wrong order."], "caution": "The crystal's structure or ground state is in some doubt; see the notes after the results.", "values": {"anisotropy_constant_MJ_per_m3": 0.63, "anisotropy_energy_meV_per_magnetic_atom": 0.068, "easy_axis": "c", "hard_axis": "b", "direction_is_clear_of_the_k_point_error": true, "anisotropy_field_T": 0.77, "magnetic_hardness_parameter": 0.43, "bound_on_the_energy_product_kJ_per_m3": 795, "spin_magnetisation_T": 2.07, "orbital_moments_μB": {"spins along c": {"Fe1": 0.056, "Fe2": 0.053, "Pt": 0.099}, "spins along a": {"Fe1": 0.05, "Fe2": 0.064, "Pt": 0.112}}}, "measured": ["Measured on Fe3Pt (Cu3Au type, Pm-3m): saturation moment per atom 2.24 μB (0 K, ordered state).", "Measured on Fe3Pt (Cu3Au (L1_2) type, ordered, Pm-3m): saturation moment per atom 2.2 μB (extrapolated to 0 K, magnetization)."], "structure": {"cell": {"a": 2.804, "b": 3.16, "c": 5.853}, "sites": [["Fe", "1a", 0, 0, 0], ["Fe", "2t", 0.5, 0.5, 0.2338], ["Pt", "1c", 0, 0, 0.5]], "relaxed_in": "r²SCAN", "starting_structure": "a calculated one from the Alexandria database"}, "ground_state": {"method": "r²SCAN", "program": "dft", "energy_above_hull_meV_per_atom": 31, "magnetic_order": "ferromagnetic"}, "notes_on_the_results": {"notes": ["Spin–orbit coupling is added to the collinear state by second variation. In r²SCAN the spin moments within atomic spheres are Fe1 2.82, Fe2 3.14, Pt 0.46 μB. The magnetic atoms are taken to be those of Fe1 and Fe2.", "The easiest direction is c. Spins along a cost 0.068 meV per magnetic atom more, and along b, the hardest, 0.254. The barrier between the first two is K = 0.63 MJ/m³, to within about 0.14 from the k-points and how they are summed.", "In meV per magnetic atom, the energy along a less that along c is made of +0.092 from spin–orbit coupling in second variation with smearing, −0.001 from removing the smearing and −0.023 from the dipolar fields between the atoms (without a sample's shape). Half the change in each element's spin–orbit energy is Fe −0.179, Pt +0.275. That splits what two elements cause together equally between them, and would add up to the first part if second order were exact.", "Orbital moments are means over a site's atoms, projected on orthogonalised (Löwdin) atomic orbitals, in second variation, and positive where parallel to the atom's spin.", "The dipolar part is summed over the spin density of the run without spin–orbit coupling. It leaves out each atom's field on itself, taking an atom to be all the points that lie nearest to it. With touching spheres as the atoms, it would be −0.022 meV per magnetic atom, in place of −0.023.", "In its projected form, r²SCAN sees the spin density only along the direction that is being tested, so a tilt of the spins away from that direction has no exchange field.", "The finest k-mesh has 20,736 points. The directions' energies are summed on it by tetrahedra, which have no smearing but converge more slowly with the k-mesh. The density, the spin and orbital moments and the elements' shares have a Gaussian smearing of 0.1 eV. The PAW data and the cutoff, of 627 eV, are the defaults of the DFT code.", "The remaining notes are on the crystal's structure and ground state.", "The crystal lies 31 meV per atom above another structure of this formula, one from Alexandria in space group Pm-3n."]}, "run_times": {"this_property": ["r²SCAN single point (4 atoms, 768 k-points, spin-polarised): 24 s on 4 vCPUs (Intel Xeon).", "NumPy and SciPy, dipolar sum over the spin density: 2 s on 4 vCPUs (Intel Xeon).", "r²SCAN single point with force-theorem magnetic anisotropy, continued from the converged state, 2 runs (4 atoms, 768 k-points, spin-polarised): 2.5 min (6,144-point k-mesh for the non-self-consistent bands) and 6.9 min (20,736-point k-mesh for the non-self-consistent bands) on 4 vCPUs (Intel Xeon).", "Together these used 39 vCPU-minutes."]}}